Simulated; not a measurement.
{"formula": "KBaAg2Te4", "space_group": "I4mm", "property": "electric field gradients and quadrupole couplings", "method": {"name": "r²SCAN+rVV10", "program": "dft", "known_error": "In our tests on 74 crystals, 83 quadrupole couplings of various elements lay typically 10% from the measured ones, and within 25% four times in five, though small ones can be far off."}, "notes": ["The gradients are for atoms at rest. Vzz is the tensor's principal value of largest size. A coupling is the size of eQVzz/h, for the isotope's tabulated quadrupole moment Q (Stone, IAEA, INDC(NDS)-0833, 2021). A site's number counts its element's sites in the structure's order.", "Spin–orbit coupling is left out, which can move the gradients at and beside Te. In our tests it moved some heavy elements' by next to nothing, and Bi's in Bi₂Se₃ by over half."], "caution": "Some of these results are doubtful; see the notes after them.", "structure": {"cell": {"a": 4.527, "c": 23.955}, "sites": [["K", "2a", 0, 0, 0], ["Ag", "4b", 0, 0.5, 0.1302], ["Ba", "2a", 0, 0, 0.7629], ["Te", "2a", 0, 0, 0.2089], ["Te", "2a", 0, 0, 0.5594], ["Te", "4b", 0, 0.5, 0.3794]], "relaxed_in": "r²SCAN+rVV10", "starting_structure": "a calculated one from the Materials Project"}, "values": {"sites": {"K": {"Vzz_1e21_V_per_m2": 0.32, "asymmetry": 0.0, "Vzz_axis": "along c", "isotope": "39K", "quadrupole_coupling_size_MHz": 0.461, "highest_NQR_line_MHz": 0.23}, "Ag": {"Vzz_1e21_V_per_m2": 3.34, "asymmetry": 0.96}, "Ba": {"Vzz_1e21_V_per_m2": 2.27, "asymmetry": 0.0, "isotope": "137Ba", "quadrupole_coupling_size_MHz": 12.9, "highest_NQR_line_MHz": 6.46}, "Te1": {"Vzz_1e21_V_per_m2": 4.94, "asymmetry": 0.0}, "Te2": {"Vzz_1e21_V_per_m2": 7.9, "asymmetry": 0.0}, "Te3": {"Vzz_1e21_V_per_m2": -66.5, "asymmetry": 0.13}}}, "ground_state": {"method": "r²SCAN+rVV10", "program": "dft", "energy_above_hull_meV_per_atom": 0, "magnetic_order": "none"}, "notes_on_the_results": {"notes": ["At Ag, Ba, Te1, Te2 and Te3, a coarser mesh of k-points may change the gradient by up to a quarter, or by 0.04 × 10²¹ V/m² where it is small.", "Where the asymmetry is near 1, Vzz's sign and axis say little.", "The remaining notes are on the crystal's structure and ground state.", "Spin–orbit coupling takes the ground state's density of states at the Fermi level from 0.24 to 0.18 per eV per atom."]}, "run_times": {"this_property": ["r²SCAN+rVV10 single point with electric field gradients, 2 runs (8 atoms): 11 s (800 k-points) and 21 s (1,944 k-points) on 16 vCPUs (AMD EPYC)."]}}